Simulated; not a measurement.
{"formula": "Li2PtF6", "space_group": "P4_2/mnm", "property": "band gap", "method": {"name": "HSE06, without phonons or spin–orbit coupling, but for the values that name the coupling", "program": "dft", "known_error": "We have no test on such crystals, and in our tests on nine compounds of Pd, Pt or Ir without moments, none an oxide, fluoride or chloride, HSE06 missed the measured gap by 0.3 eV on average, either way."}, "notes": ["If this gap lies between the filled and the empty d levels of Pt, excitations within that shell can absorb light far below it.", "The change that spin–orbit coupling makes to the gap is from HSE06 made self-consistent with it."], "values": {"band_gap_eV": 4.8, "gap_type": "indirect, but nearly direct", "valence_top_at": "Z", "conduction_bottom_at": "M", "least_direct_gap_eV": 4.83, "least_direct_gap_at": "M", "band_gap_with_spin_orbit_eV": 4.65, "gap_type_with_spin_orbit": "indirect", "least_direct_gap_with_spin_orbit_eV": 4.69}, "structure": {"cell": {"a": 4.625, "c": 9.115}, "sites": [["Li", "4e", 0, 0, 0.3366], ["Pt", "2a", 0, 0, 0], ["F", "4f", 0.2973, 0.2973, 0], ["F", "8j", 0.3063, 0.3063, 0.3379]], "relaxed_in": "r²SCAN", "starting_structure": "a measured one from the Crystallography Open Database"}, "ground_state": {"method": "r²SCAN", "program": "dft", "energy_above_hull_meV_per_atom": 0, "band_gap_eV": 3.09, "band_gap_with_spin_orbit_eV": 2.93, "magnetic_order": "none"}, "run_times": {"this_property": ["HSE06 single point with band energies, 2 runs (18 atoms): 11 s (18 k-points, bands at 3 k-points) and 16 s (32 k-points, bands at 1 k-point) on 16 vCPUs (AMD EPYC).", "HSE06+SOC single point with band energies (18 atoms, 18 k-points, bands at 3 k-points): 64 s on 16 vCPUs (AMD EPYC).", "Together these used 24 vCPU-minutes."]}}